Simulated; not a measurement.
{"material": "amorphous SiO₂/largely crystalline HfO₂ with an oxide layer of 75% Al and 25% Ag", "family": "dipole layers between amorphous silica and largely crystalline hafnia", "design": {"dopant": "Al", "codopant": "Ag", "share": 25}, "added_cations_1e14_per_cm2": {"Ag": 1.81, "Al": 5.44}, "method": "Learned potentials made this structure. NEP89 quenched the two films, and PET-MAD relaxed them, and then, with every mass set to 25 u, melted the middle of the stack at 5000 K, held it at 3200 K for 4.5 ps, cooled it to 1400 K in 9 ps and then to 100 K, and relaxed it. r²SCAN at 500 eV (PAW, Γ point, dipole correction) then relaxed it for up to 12 steps, towards 0.12 eV/Å. Atoms tagged 0 stayed where the potentials put them, and those tagged 2 moved as one body. The undoped stacks' and crystalline oxides' values were calculated beforehand in the DFT code, with the same PAW files. A threshold shift is the vacuum step of a blank, which is the same stack with a layer of HfO₂, less this stack's.", "check_against_measurements": "This method missed its check: for six elements, differences between mean shifts were 0.32 V off, where 0.25 was allowed and predicting no change gives 0.44. That supports a large change's direction, and not its size. The other quantities are unchecked. No measured shift was compared for Ag. Measured with Al alone, in other stacks: +40 mV for each 10¹⁴/cm² (Suarez-Segovia et al., IEEE Electron Device Letters), and +0.12 V for 0.56 nm of its oxide (Zheng et al., IEEE Transactions on Electron Devices, 2022).", "limits": "There is no silicon channel, gate metal or fixed charge, and the layer was put at the interface by hand. The potentials have no explicit long-range electrostatics. PET-MAD's energies favour large dipoles more than r²SCAN's do, so it probably exaggerates differences between layers. The slab's free faces can set its gap. The melt's height is fixed by an assumed volume for each oxide, which the added thickness mostly repeats.", "note": "This is one small glass. Its step scatters from glass to glass by 0.6 to 1.2 V, depending on the layer, so only the mean of many is a prediction. A state's shares are as the DFT code divides it among the atoms, and another division would give other shares.", "zero_of_the_shifts": "The blank only adds HfO₂ to HfO₂, which should shift nothing, yet its vacuum step lies 0.26 ± 0.05 V from that of the stack with no layer, for an unknown cause. So the zero of these shifts is unsure by about that much, and those from the blank were mostly more negative than the measured ones.", "threshold_shift_of_all_cells_V": {"mean": -0.353, "standard_error": 0.078, "cells": 125, "mean_from_the_stack_with_no_layer": -0.095}, "r2SCAN": {"vacuum_step_hafnia_less_silica_eV": -0.683, "slab_gap_eV": 3.833, "highest_filled_state_shares": {"O": 0.33, "Si": 0.01, "Hf": 0.01, "Al": 0.01, "Ag": 0.64}, "lowest_empty_state_shares": {"O": 0.53, "Si": 0.11, "Hf": 0.02, "Al": 0.01, "Ag": 0.34}, "threshold_shift_V": -1.02, "largest_force_left_eV_per_angstrom": 0.095, "dopants": {"Ag": {"effective_coordination_number": 3.6, "oxygen_bond_angstrom": 2.367, "share_of_its_oxygens_on_Si": 1.0, "share_of_its_oxygens_on_Hf": 0.38}, "Al": {"effective_coordination_number": 4.07, "oxygen_bond_angstrom": 1.79, "share_of_its_oxygens_on_Si": 0.27, "share_of_its_oxygens_on_Hf": 0.82}}, "Si_O_Si_bridges": 41, "oxygens_on_one_Si": 14, "O_O_bonds": 0}, "structure_from_the_learned_potentials": {"cell_angstrom": [10.5, 10.5, 28.0], "elements": "O O O O O Si Si Si Si O Si Si O O O O O O O O Si Si O O Si Si O O O O Si O O Si Si O O Si O O Si Si Si Si O Si O O O O O O Si Si O O O Si O O O O O Si O O O O O Si O O Hf O Hf Hf Hf Hf O O O O O O O O O O O Hf O O O O O O O O O O O O O O Hf Hf Hf O O O O O Hf Hf Hf O O O O O Hf Hf Hf Hf Hf Hf O Hf O Hf Hf O O O O O Hf Hf O O Hf O O O Al O O O Al Ag Al O O O O Al O Al O Al Ag O", "tags": "011010011110010011100101011000111100001111111011100001110000000000111001221111211121211221222121121212211212212121211212122122221122111121222112111111111111111111", "positions_angstrom": [[1.5, 6.109, 8.392], [0.069, 2.119, 11.395], [1.072, 10.132, 11.146], [9.453, 1.032, 5.065], [6.861, 6.154, 14.176], [4.208, 8.184, 6.071], [9.647, 2.476, 5.86], [5.756, 7.234, 13.614], [1.998, 8.944, 10.565], [3.47, 9.541, 10.202], [7.188, 4.098, 9.337], [3.072, 6.487, 8.259], [7.533, 4.379, 7.762], [6.818, 8.48, 13.452], [8.498, 3.562, 5.447], [2.8, 2.696, 7.385], [1.854, 1.514, 9.493], [8.87, 6.514, 12.188], [2.487, 8.776, 14.426], [9.347, 2.106, 7.424], [7.524, 4.675, 6.175], [9.448, 5.673, 10.957], [7.769, 8.031, 7.504], [3.563, 5.053, 11.415], [6.704, 9.218, 7.534], [0.352, 7.22, 8.687], [4.657, 7.368, 14.774], [3.265, 4.152, 5.3], [8.193, 6.123, 5.791], [9.105, 8.671, 5.264], [1.591, 4.595, 15.543], [4.708, 2.666, 10.958], [9.641, 0.585, 9.488], [6.128, 1.825, 10.962], [9.963, 10.041, 5.577], [0.976, 9.902, 5.057], [5.645, 8.907, 6.349], [2.952, 1.328, 8.249], [5.759, 0.275, 10.746], [0.79, 4.932, 14.204], [3.752, 8.566, 15.386], [3.628, 6.707, 11.283], [0.485, 0.968, 10.386], [4.99, 4.269, 11.153], [9.851, 6.747, 9.819], [2.338, 2.895, 5.828], [0.194, 4.782, 11.47], [3.782, 6.818, 9.673], [4.917, 7.107, 12.189], [3.351, 7.867, 7.424], [0.69, 3.065, 5.696], [9.98, 10.101, 7.199], [4.397, 5.188, 5.938], [4.845, 10.102, 9.601], [5.82, 9.051, 8.888], [5.751, 4.75, 9.771], [5.934, 4.643, 5.735], [2.359, 10.478, 5.672], [3.961, 5.355, 7.507], [3.424, 9.337, 5.251], [2.252, 0.192, 7.305], [2.692, 1.472, 5.078], [4.458, 0.77, 8.513], [8.807, 7.499, 6.397], [10.143, 7.243, 7.26], [4.354, 6.725, 5.324], [1.198, 8.488, 9.219], [8.359, 4.699, 10.256], [7.056, 2.501, 9.782], [9.003, 0.622, 7.981], [7.481, 0.161, 7.551], [2.318, 7.66, 11.553], [3.897, 5.005, 22.514], [5.047, 3.254, 22.939], [7.603, 8.36, 18.69], [4.705, 3.688, 16.458], [0.124, 10.202, 17.568], [0.078, 3.403, 13.03], [10.297, 3.263, 22.943], [1.28, 9.793, 19.193], [4.139, 5.496, 17.237], [3.96, 3.339, 18.394], [2.605, 3.261, 22.889], [8.607, 3.696, 13.82], [5.368, 5.005, 21.125], [1.55, 3.522, 19.239], [4.1, 6.884, 19.182], [5.366, 8.507, 21.122], [10.294, 10.262, 22.938], [8.616, 7.548, 13.797], [7.852, 10.261, 22.888], [7.894, 8.51, 20.931], [5.368, 1.508, 21.12], [1.006, 3.162, 16.137], [2.602, 10.258, 22.885], [8.851, 9.4, 17.682], [9.142, 6.492, 15.491], [2.646, 1.513, 20.93], [1.274, 1.425, 17.916], [2.644, 8.512, 20.925], [3.252, 8.256, 16.891], [5.044, 10.257, 22.935], [5.042, 6.755, 22.937], [3.16, 4.269, 15.317], [8.012, 4.902, 18.81], [1.232, 10.263, 21.412], [2.932, 1.74, 18.863], [7.895, 5.009, 20.933], [10.293, 6.76, 22.939], [6.692, 6.506, 19.344], [7.85, 6.764, 22.888], [0.94, 0.222, 15.71], [6.486, 3.257, 21.413], [7.42, 1.496, 18.666], [1.236, 3.264, 21.414], [6.041, 1.552, 17.193], [9.337, 3.547, 19.438], [7.897, 1.513, 20.932], [6.173, 8.033, 17.414], [7.854, 3.261, 22.89], [2.765, 5.293, 18.752], [3.895, 8.506, 22.511], [9.145, 8.51, 22.516], [10.448, 3.012, 17.951], [6.482, 6.757, 21.413], [9.148, 5.01, 22.517], [2.601, 6.762, 22.881], [3.9, 1.507, 22.513], [4.709, 9.902, 15.463], [7.82, 4.862, 15.537], [6.483, 10.258, 21.413], [0.117, 8.512, 21.126], [3.51, 1.774, 16.234], [9.25, 1.374, 17.789], [1.552, 6.864, 19.196], [10.022, 8.841, 13.929], [9.149, 1.512, 22.517], [2.891, 8.489, 18.811], [0.118, 1.516, 21.126], [2.646, 5.007, 20.928], [1.231, 6.761, 21.41], [8.979, 4.132, 16.985], [6.81, 1.834, 12.444], [0.116, 5.011, 21.124], [4.685, 0.502, 16.81], [1.421, 2.207, 13.789], [3.872, 0.0, 18.358], [6.71, 3.272, 19.282], [0.884, 9.106, 14.946], [1.676, 3.873, 9.991], [10.271, 6.774, 16.927], [6.561, 5.124, 17.131], [6.244, 3.514, 15.009], [9.076, 6.657, 18.254], [6.016, 4.419, 12.354], [1.855, 1.736, 15.411], [1.201, 5.558, 16.867], [5.448, 6.522, 17.941], [6.765, 10.222, 19.315], [6.902, 3.328, 13.361], [6.012, 0.116, 13.711], [0.49, 8.357, 16.565]]}, "structure_after_r2SCAN": {"cell_angstrom": [10.5, 10.5, 28.0], "elements": "O O O O O Si Si Si Si O Si Si O O O O O O O O Si Si O O Si Si O O O O Si O O Si Si O O Si O O Si Si Si Si O Si O O O O O O Si Si O O O Si O O O O O Si O O O O O Si O O Hf O Hf Hf Hf Hf O O O O O O O O O O O Hf O O O O O O O O O O O O O O Hf Hf Hf O O O O O Hf Hf Hf O O O O O Hf Hf Hf Hf Hf Hf O Hf O Hf Hf O O O O O Hf Hf O O Hf O O O Al O O O Al Ag Al O O O O Al O Al O Al Ag O", "tags": "011010011110010011100101011000111100001111111011100001110000000000111001221111211121211221222121121212211212212121211212122122221122111121222112111111111111111111", "positions_angstrom": [[1.5, 6.109, 8.392], [0.047, 2.187, 11.354], [1.058, 10.169, 11.137], [9.453, 1.032, 5.065], [6.723, 6.383, 14.077], [4.208, 8.184, 6.071], [9.647, 2.476, 5.86], [5.66, 7.484, 13.517], [1.976, 8.98, 10.552], [3.469, 9.547, 10.209], [7.144, 4.138, 9.328], [3.072, 6.487, 8.259], [7.533, 4.379, 7.762], [6.727, 8.709, 13.31], [8.498, 3.562, 5.447], [2.8, 2.696, 7.385], [1.849, 1.52, 9.483], [8.817, 6.633, 12.145], [2.358, 9.065, 14.296], [9.347, 2.106, 7.424], [7.524, 4.675, 6.175], [9.381, 5.773, 10.924], [7.769, 8.031, 7.504], [3.537, 5.097, 11.42], [6.704, 9.218, 7.534], [0.367, 7.244, 8.678], [4.541, 7.676, 14.645], [3.265, 4.152, 5.3], [8.193, 6.123, 5.791], [9.105, 8.671, 5.264], [1.43, 4.83, 15.423], [4.674, 2.707, 10.955], [9.632, 0.591, 9.487], [6.099, 1.871, 10.964], [9.963, 10.041, 5.577], [0.976, 9.902, 5.057], [5.645, 8.907, 6.349], [2.952, 1.328, 8.249], [5.74, 0.318, 10.753], [0.676, 5.154, 14.052], [3.608, 8.843, 15.273], [3.576, 6.749, 11.26], [0.472, 1.007, 10.381], [4.959, 4.316, 11.114], [9.83, 6.831, 9.795], [2.338, 2.895, 5.828], [0.118, 4.853, 11.393], [3.772, 6.833, 9.661], [4.864, 7.232, 12.103], [3.351, 7.867, 7.424], [0.69, 3.065, 5.696], [9.98, 10.101, 7.199], [4.397, 5.188, 5.938], [4.846, 10.114, 9.613], [5.828, 9.068, 8.896], [5.679, 4.764, 9.702], [5.934, 4.643, 5.735], [2.359, 10.478, 5.672], [3.961, 5.355, 7.507], [3.424, 9.337, 5.251], [2.252, 0.192, 7.305], [2.692, 1.472, 5.078], [4.458, 0.77, 8.513], [8.807, 7.499, 6.397], [10.143, 7.243, 7.26], [4.354, 6.725, 5.324], [1.209, 8.524, 9.185], [8.272, 4.814, 10.239], [7.034, 2.547, 9.788], [9.003, 0.622, 7.981], [7.481, 0.161, 7.551], [2.25, 7.672, 11.517], [3.64, 5.311, 22.357], [4.79, 3.56, 22.782], [7.386, 8.672, 18.527], [4.556, 3.922, 16.408], [-0.116, 10.471, 17.4], [-0.019, 3.546, 12.986], [10.04, 3.57, 22.786], [1.021, 10.097, 19.038], [3.97, 5.748, 17.131], [3.708, 3.633, 18.314], [2.348, 3.568, 22.732], [8.519, 3.831, 13.8], [5.11, 5.311, 20.968], [1.291, 3.795, 19.095], [3.857, 7.183, 19.04], [5.109, 8.813, 20.965], [10.036, 10.569, 22.78], [8.521, 7.771, 13.676], [7.595, 10.567, 22.731], [7.637, 8.817, 20.774], [5.111, 1.814, 20.963], [0.766, 3.422, 15.99], [2.345, 10.564, 22.728], [8.622, 9.641, 17.443], [8.998, 6.744, 15.38], [2.389, 1.82, 20.773], [1.046, 1.699, 17.723], [2.387, 8.818, 20.768], [3.088, 8.502, 16.758], [4.787, 10.563, 22.778], [4.785, 7.061, 22.78], [2.998, 4.466, 15.254], [7.791, 5.21, 18.678], [0.975, 10.57, 21.255], [2.681, 2.015, 18.704], [7.638, 5.316, 20.776], [10.036, 7.066, 22.782], [6.455, 6.81, 19.185], [7.593, 7.07, 22.731], [0.735, 0.469, 15.564], [6.229, 3.564, 21.256], [7.24, 1.847, 18.577], [0.979, 3.57, 21.257], [5.797, 1.898, 17.119], [9.025, 3.728, 19.303], [7.64, 1.819, 20.775], [5.958, 8.337, 17.258], [7.597, 3.567, 22.733], [2.543, 5.575, 18.606], [3.638, 8.812, 22.354], [8.888, 8.816, 22.359], [10.207, 3.276, 17.827], [6.225, 7.063, 21.256], [8.891, 5.316, 22.36], [2.344, 7.068, 22.724], [3.643, 1.813, 22.356], [4.546, 10.189, 15.406], [7.654, 5.114, 15.42], [6.226, 10.565, 21.256], [-0.14, 8.818, 20.969], [3.297, 2.012, 16.238], [9.021, 1.629, 17.628], [1.302, 7.143, 19.029], [9.907, 9.07, 13.788], [8.892, 1.819, 22.36], [2.631, 8.764, 18.665], [-0.139, 1.822, 20.969], [2.389, 5.313, 20.771], [0.974, 7.067, 21.253], [8.821, 4.466, 16.889], [6.778, 1.913, 12.445], [-0.141, 5.317, 20.967], [4.504, 0.757, 16.775], [1.368, 2.419, 13.716], [3.653, 0.255, 18.292], [6.435, 3.61, 19.128], [0.748, 9.351, 14.825], [1.707, 3.871, 10.083], [10.096, 7.038, 16.831], [6.388, 5.422, 16.991], [6.108, 3.72, 14.94], [8.878, 6.951, 18.147], [6.025, 4.499, 12.267], [1.675, 1.98, 15.376], [1.033, 5.816, 16.73], [5.222, 6.834, 17.801], [6.582, 10.548, 19.149], [6.836, 3.423, 13.344], [5.901, 0.344, 13.78], [0.34, 8.609, 16.448]]}, "run_times": ["melt and quench of 2 cells with the learned potential PET-MAD, 64 runs (162 atoms): 2,179 to 6,500 s each on 4 vCPUs (AMD EPYC, Intel Xeon).", "r²SCAN relaxation, 127 runs (162 atoms): 92 to 948 s each on 16 vCPUs (AMD EPYC, Intel Xeon).", "HSE06 single point, 4 runs (162 atoms): 328 to 1,134 s each on 16 vCPUs (AMD EPYC, Intel Xeon)."]}